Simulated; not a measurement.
{"material": "A free film of cubic (fluorite, Fm-3m) CeO2 with (100) faces, 6 layers of cations thick, at its crystal's own lattice, with 3 × (H2O taken up) on each face of the cell", "series": ["A free film of cubic (fluorite, Fm-3m) CeO2 with (100) faces, 6 layers of cations thick, at its crystal's own lattice, with both faces ended alike. What changes is the ending.", "A free film of cubic (fluorite, Fm-3m) CeO2 with (100) faces, 6 layers of cations thick, at its crystal's own lattice, with n × (H2O taken up) on each face of the cell. What changes is the number n."], "method": "Plane-wave PAW DFT in VASP 6.6.1, with static nuclei and a 600 eV cutoff, on a neutral periodic film of Ce12O30H12 with 14 Å of vacuum and a dipole correction. It was cut from the crystal's r²SCAN+rVV10 structure (indexed on a cell of 5.427, 5.427 and 5.427 Å at 90.0°, 90.0° and 90.0°), with a face of 5.427 × 5.427 Å at 90.0°. Energies are on a 2×2 k-mesh that is shifted off Γ. Levels are on a 2×2 one with Γ, which can miss a band's edge, and so are HSE06's energies, as differences from r²SCAN+rVV10's. One-shot HSE06 is HSE06's energy and levels on r²SCAN+rVV10's orbitals, without self-consistency. There is no vibrational energy, substrate or electrode. The learned potential PET-MAD, with an electrostatic term of ours, relaxed 633 arrangements of a face on 1 cut of the crystal, with the inside held, and then 48 whole films. It also relaxed 2 starts made from the forms that like films take at another thickness or strain, in a smaller cell or in a like compound. With steps from PET-MAD, r²SCAN+rVV10 relaxed 4 structures, and this is the lowest that keeps the phase. The others ended +0.01, +0.01 and +0.02 eV from it. No larger cell was searched, and no other phase unless this film or a like one fell into it. Every atom was free, with no symmetry. The other functionals' values are single points on that structure and on its crystal's. By our own marks, a film keeps its phase if at most a twentieth of its middle layers' bonds break, as few are new, and as vectors they lie within 0.35 Å of the crystal's on average. A bond that moves by over 1.2 Å counts as broken.", "known_errors": ["r²SCAN+rVV10's adsorption energies of water, with no vibrations, against 10 heats measured on oxides' powders: 39% off on average (our mark is 25%), and 10 are too large in size; the changes between them are 59% off (mark 50%), and 26 of 33 go the right way. This missed our marks.", "r²SCAN+rVV10's adsorption energies of water and ammonia, with no vibrations, against 6 from thermal desorption off single faces of TiO2 and MgO: 24% off on average (our mark is 25%), and 5 are too large in size; the changes between them are 40% off (mark 50%), and 6 of 6 go the right way. This met our marks.", "r²SCAN+rVV10's surface energies with water, against 7 measured on powders: 62% off on average (our mark is 25%), and 0 are too large in size; the changes between them are 92% off (mark 50%), and 13 of 17 go the right way. This missed our marks.", "The crystals' ionisation energies in HSE06, one-shot or self-consistent, against 9 from photoemission on oxides and GaN: 7% off on average (our mark is 10%), and 3 are too large in size; the changes between them are 71% off (mark 50%), and 24 of 27 go the right way. This missed our marks.", "A search with twice the effort, from another seed, found a lower form, by over 0.02 J/m², in 3 of 34 films with an ending or moved ions that keep their phase. The largest gain was 0.09 J/m², or 8% of their mean surface energy.", "The records give the forms so found, but a film with no such start may have missed as much.", "With hydrogen on the faces, the levels depend on which of several nearly tied arrangements is lowest. In 33 of our first 94 watered films with several forms, those within 0.1 eV of each other differed by over 0.5 eV in the vacuum's step, and by up to 1.9 eV, or 30% of an ionisation energy.", "In PBEsol, Quantum ESPRESSO's energies for each area differ from VASP's by 1.1% on average, in 82 of our bare films.", "On average over the 20 of our bare CeO2 films that had both, one-shot HSE06 differs from self-consistent HSE06 by 1.1% in the energy for each area, -0.05 eV (-0.7%) in the ionisation energy and +1.02 eV (+32.1%) in the gap."], "doubts": ["Some of these results are doubtful; see the notes after them."], "thickness_at_the_crystal's_density_nm": 1.63, "r²SCAN+rVV10_phase": "Of the 48 bonds that its middle has as cut, it has broken 0, and it has made 0 new. As vectors they lie 0.01 Å from the crystal's. The coordination there is 8.0. So it keeps its phase.", "energies": {"about": "The film's energy over that of its crystal and the gases, for the area of its two faces, so it's their mean. The cell takes up 6 H2O, as free molecules at 0 K.", "surface_energy_J_per_m2": {"r²SCAN+rVV10": -0.331, "r²SCAN": -0.319, "PBEsol": -0.326, "LDA": -0.718, "one-shot HSE06": -0.172, "HSE06": -0.176}, "the_compound's_usual_phase": "cubic (fluorite, Fm-3m)", "the_film's_energy_over_that_phase's_crystal_and_the_gases_meV_per_cation": {"r²SCAN+rVV10": -101.3, "r²SCAN": -97.8, "PBEsol": -99.9, "LDA": -219.8, "one-shot HSE06": -52.6, "HSE06": -53.9}, "coverage": "10.19 × (H2O taken up) per nm²", "energy_of_the_change_from_the_bare_film_eV": {"for": "each (H2O taken up)", "r²SCAN+rVV10": -1.379, "r²SCAN": -1.221, "PBEsol": -1.204, "LDA": -1.612, "one-shot HSE06": -1.03, "HSE06": -1.047, "methods_agree_on_the_sign": "yes"}}, "r²SCAN+rVV10_stress": {"about": "The film's stress beyond its crystal's, as the mean of its two faces. It's positive where a face would shrink, and x is along the cell's first axis.", "surface_stress_N_per_m": {"xx": -0.83, "yy": -0.89, "xy": -0.06}}, "levels_eV": {"the_top's_vacuum_over_the_bottom's": {"r²SCAN+rVV10": -0.28, "r²SCAN": -0.28, "PBEsol": -0.28, "LDA": -0.29, "HSE06": -0.29}, "about_the_edges": "Against the vacuum beside each face. The film's own edges are its last filled and first empty levels, wherever in the film they lie. The crystal's edges are those of the bulk, placed by the mean potential at the middle layers' cations, so they leave out surface states and confinement.", "the_film's_own_edges": {"r²SCAN+rVV10": {"top": {"ionisation_energy": 6.75, "electron_affinity": 4.53}, "bottom": {"ionisation_energy": 7.03, "electron_affinity": 4.81}, "gap": 2.22}, "one-shot HSE06": {"top": {"ionisation_energy": 7.32, "electron_affinity": 2.79}, "bottom": {"ionisation_energy": 7.6, "electron_affinity": 3.07}, "gap": 4.53}, "HSE06": {"top": {"ionisation_energy": 7.5, "electron_affinity": 3.95}, "bottom": {"ionisation_energy": 7.79, "electron_affinity": 4.23}, "gap": 3.55}}, "the_crystal's_edges": {"r²SCAN+rVV10": {"top": {"ionisation_energy": 6.73, "electron_affinity": 4.54}, "bottom": {"ionisation_energy": 7.01, "electron_affinity": 4.82}, "gap": 2.19}, "one-shot HSE06": {"top": {"ionisation_energy": 7.28, "electron_affinity": 2.82}, "bottom": {"ionisation_energy": 7.56, "electron_affinity": 3.1}, "gap": 4.46}, "HSE06": {"top": {"ionisation_energy": 7.47, "electron_affinity": 3.96}, "bottom": {"ionisation_energy": 7.76, "electron_affinity": 4.25}, "gap": 3.51}}, "change_in_the_crystal's_ionisation_energy_from_the_bare_film_as_the_faces'_mean": {"r²SCAN+rVV10": -0.7, "one-shot HSE06": -0.71, "HSE06": -0.69, "methods_agree_on_the_sign": "yes"}}, "r²SCAN+rVV10_structure": {"about": "Coordinations are Hoppe's effective ones, with their weighted bond lengths. An anion's charge is Bader's, with its hydrogens'. A face's anions are those down to 1.2 Å under its outer layer of cations.", "space_group_within_0.05_A": "P1", "its_cut_leaves_two_like_faces": true, "the_crystal": {"coordination": 8.0, "bond_A": 2.35, "bader_charge_e": 2.38, "anions": ["8 O on 4 cations at 2.35 Å, -1.19 e"]}, "layers_of_cations_from_the_top": {"coordination": [8.0, 7.9, 8.0, 8.0, 7.9, 8.0], "bond_A": [2.356, 2.347, 2.35, 2.35, 2.347, 2.356], "bader_charge_e": [2.43, 2.38, 2.38, 2.38, 2.38, 2.43]}, "spacings_between_them_A": [2.713, 2.713, 2.713, 2.713, 2.713], "their_changes_from_the_crystal's_percent": [0.0, 0.0, 0.0, 0.0, 0.0], "each_face's_anions_and_any_foreign_ones_inside": {"top": ["4 OH on 2 cations at 2.37 Å, -0.62 e", "1 OH2 on 0 cations, -0.02 e"], "bottom": ["4 OH on 2 cations at 2.37 Å, -0.62 e", "1 OH2 on 0 cations, -0.01 e"]}, "cell_A": [[5.427, 0.0, 0.0], [0.0, 5.427, 0.0], [0.0, 0.0, 35.0]], "fractional_positions": {"H": "0.9136 0.5874 0.7999; 0.8417 0.3930 0.7700; 0.2688 0.6943 0.7536; 0.1945 0.2370 0.7535; 0.5444 0.4607 0.7298; 0.9538 0.9609 0.7298; 0.0349 0.5410 0.2657; 0.5310 0.9494 0.2643; 0.2507 0.1909 0.2410; 0.8055 0.2759 0.2406; 0.8301 0.8874 0.2245; 0.0635 0.8774 0.2001", "O": "0.9713 0.4373 0.7884; 0.1772 0.1766 0.7276; 0.3247 0.6756 0.7276; 0.6737 0.3323 0.7269; 0.8272 0.8328 0.7249; 0.2432 0.7546 0.6529; 0.2566 0.2544 0.6528; 0.7579 0.2389 0.6521; 0.7408 0.7383 0.6514; 0.2502 0.7463 0.5750; 0.2488 0.2462 0.5749; 0.7490 0.2478 0.5747; 0.7504 0.7480 0.5745; 0.2496 0.7471 0.4974; 0.7496 0.2466 0.4972; 0.2496 0.2471 0.4972; 0.7496 0.7466 0.4971; 0.2487 0.7460 0.4200; 0.7489 0.7477 0.4198; 0.7503 0.2477 0.4196; 0.2502 0.2461 0.4195; 0.2577 0.7560 0.3430; 0.7572 0.7378 0.3425; 0.7419 0.2397 0.3417; 0.2421 0.2538 0.3415; 0.1641 0.6683 0.2695; 0.6626 0.8243 0.2680; 0.8183 0.3240 0.2672; 0.3170 0.1714 0.2664; 0.9285 0.9846 0.2065", "Ce": "0.5035 0.0020 0.6915; 0.9972 0.5026 0.6905; 0.0000 0.9969 0.6135; 0.4991 0.4969 0.6135; 0.4999 0.9969 0.5360; 0.9992 0.4969 0.5360; 0.9996 0.9966 0.4585; 0.4994 0.4972 0.4585; 0.4997 0.9973 0.3810; 0.9993 0.4965 0.3810; 0.9950 0.9937 0.3039; 0.4930 0.4998 0.3030"}}, "notes_on_the_results": {"doubts": ["Some of its molecules are on no cation, and can turn at little cost, so its levels and the vacuum's step are those of just one of many nearly tied arrangements."]}, "run_times": ["a crystal's r²SCAN+rVV10 relaxation in VASP, with steps from PET-MAD (12 atoms): 352 s on 16 vCPUs (AMD EPYC).", "a search of the faces with the learned potential PET-MAD, 5 runs (36 to 54 atoms): 276 to 826 s each on 16 vCPUs (AMD EPYC, Intel Xeon).", "a film's r²SCAN+rVV10 relaxation in VASP, with steps from PET-MAD, 12 runs (36 to 54 atoms): 700 to 2,735 s each on 16 vCPUs (AMD EPYC, Intel Xeon).", "relaxations with the learned potential PET-MAD, 3 runs (36 to 54 atoms): 37 to 100 s each on 8 vCPUs (AMD EPYC).", "a film's single points in VASP, in r²SCAN+rVV10, r²SCAN, PBEsol and the LDA, with Bader's charges by critic2, 2 runs (36 to 54 atoms): 908 to 1,284 s each on 16 vCPUs (AMD EPYC, Intel Xeon).", "a film's one-shot HSE06 single point in VASP, after one in r²SCAN+rVV10, 2 runs (36 to 54 atoms): 349 to 1,127 s each on 16 vCPUs (Intel Xeon).", "a film's HSE06 single point in VASP, after one in r²SCAN+rVV10, 2 runs (36 to 54 atoms): 1,993 to 4,894 s each on 32 vCPUs (AMD EPYC).", "a crystal's single points in VASP, in r²SCAN+rVV10, r²SCAN, PBEsol and the LDA, with Bader's charges by critic2 (12 atoms): 243 s on 8 vCPUs (AMD EPYC).", "a crystal's one-shot HSE06 single point in VASP, after one in r²SCAN+rVV10, 2 runs (12 atoms): 156 to 158 s each on 8 vCPUs (AMD EPYC).", "a crystal's HSE06 single point in VASP, after one in r²SCAN+rVV10 (12 atoms): 1,001 s on 16 vCPUs (AMD EPYC).", "a crystal's single points in VASP, in r²SCAN+rVV10, r²SCAN, PBEsol and the LDA, with Bader's charges by critic2 (12 atoms): 230 s on 16 vCPUs (AMD EPYC).", "a crystal's HSE06 single point in VASP, after one in r²SCAN+rVV10 (12 atoms): 1,043 s on 32 vCPUs (AMD EPYC).", "a molecule's r²SCAN+rVV10 relaxation in VASP, and its single points in the other functionals (3 atoms): 457 s on 16 vCPUs (AMD EPYC)."]}